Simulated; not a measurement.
{"formula": "ErPdSn", "space_group": "P-62m", "property": "plasma frequency and Fermi velocity", "method": {"name": "r²SCAN", "program": "Our DFT code and BoltzTraP2 26.3.1", "known_error": "In our tests on 28 metals, its plasma frequencies missed the measured ones by 13% in the median and were mostly too high, most of all in the magnets Fe and FeSn, at 1.7 and 2.6 times the measured."}, "notes": ["BoltzTraP2 interpolated the bands from 108 irreducible k-points. The sums over the Fermi surface are at 300 K, without spin–orbit coupling. The plasma frequency is Drude's, unscreened. All electrons are taken to have one mean free path λ, which isn't calculated. Correlations that make electrons heavier are left out.", "The remaining notes are on the crystal's structure and ground state.", "Er is calculated as trivalent, with its 4f electrons held in the core, so their moment and levels are left out. Its PAW file is pslibrary's, regenerated with an added f projector that was set by agreement with VASP.", "The ground state's values with spin–orbit coupling are our DFT code's without it, plus the changes that VASP finds in r²SCAN, since our DFT code can't add it with our PAW files that hold 4f electrons in the core."], "values": {"plasma_frequency_eV": 3.21, "rms_fermi_velocity_1e5_m_per_s": 5.04, "resistivity_times_mean_free_path_1e-16_ohm_m2": 24.6, "lowest_plasma_frequency_eV": 2.7, "highest_plasma_frequency_eV": 4.05, "resistivity_times_mean_free_path_along_best_axis_1e-16_ohm_m2": 15.3, "resistivity_times_mean_free_path_along_worst_axis_1e-16_ohm_m2": 35.3}, "structure": {"cell": {"a": 7.45, "c": 3.966}, "sites": [["Er", "3f", 0.4067, 0, 0], ["Pd", "1a", 0, 0, 0], ["Pd", "2d", "1/3", "2/3", 0.5], ["Sn", "3g", 0.7411, 0, 0.5]], "relaxed_in": "r²SCAN", "starting_structure": "a calculated one from the Materials Project"}, "ground_state": {"method": "r²SCAN", "program": "our DFT code", "energy_above_hull_meV_per_atom": 0, "magnetic_order_without_4f_moments": "none"}, "notes_on_the_results": {"notes": ["The plasma frequency is 2.70 eV in the ab plane and 4.05 along c, with a root mean square of 3.21. On their own k-mesh, these sums have 0.33 states per eV and atom at the Fermi level.", "The resistivity times λ is 35.3 × 10⁻¹⁶ Ω m² in the ab plane and 15.3 along c, with a harmonic mean of 24.6."]}, "run_times": {"this_property": ["Our DFT code, r²SCAN single point with band energies, 2 runs (9 atoms, 270 k-points): 32 s (bands at 56 k-points) and 40 s (bands at 108 k-points) on 4 vCPUs (AMD EPYC).", "Our DFT code, r²SCAN single point with band energies (9 atoms, 270 k-points, bands at 320 k-points): 33 s on 16 vCPUs (AMD EPYC).", "BoltzTraP2, band interpolation and Boltzmann transport, 2 runs (9 atoms, 5 bands): 6 s (56 irreducible k-points) and 6 s (108 irreducible k-points) on 4 vCPUs (AMD EPYC).", "Together these used 14 vCPU-minutes."]}}